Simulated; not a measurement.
{"material": "amorphous SiO₂/largely crystalline HfO₂ with an oxide layer of 75% Gd and 25% Ba", "family": "dipole layers between amorphous silica and largely crystalline hafnia", "design": {"dopant": "Ba", "codopant": "Gd", "share": 75}, "added_cations_1e14_per_cm2": {"Ba": 1.81, "Gd": 5.44}, "method": "Learned potentials made this structure. NEP89 quenched the two films, and PET-MAD relaxed them, and then, with every mass set to 25 u, melted the middle of the stack at 5000 K, held it at 3200 K for 4.5 ps, cooled it to 1400 K in 9 ps and then to 100 K, and relaxed it. r²SCAN in VASP at 420 eV (PAW, Γ point, dipole correction) then relaxed it for up to 12 steps, towards 0.12 eV/Å. Atoms tagged 0 stayed where the potentials put them, and those tagged 2 moved as one body. A threshold shift is the vacuum step of a blank, which is the same stack with a layer of HfO₂, less this stack's. The learned potential is poor for open 4f shells, so it melted Y in place of Gd, and only the DFT relaxation tells the two apart. There Gd is trivalent, with its 4f electrons held in the core, so their levels are left out of the gap. Our DFT code has no PAW file of Eu, Gd or Yb with 4f in the core, so VASP calculated these cells. The undoped ones are our DFT code's.", "check_against_measurements": "This method missed its check: for six elements, differences between mean shifts were 0.32 V off, where 0.25 was allowed and predicting no change gives 0.44. That supports a large change's direction, and not its size. The other quantities are unchecked. No measured shift was compared for Ba. Measured with Gd alone, in other stacks: about −0.35 V from a cap of unknown dose, though +0.11 V without the gate's silicon overlayer (Caraveo-Frescas et al., Applied Physics Letters, 2012).", "limits": "There is no silicon channel, gate metal or fixed charge, and the layer was put at the interface by hand. The potentials have no explicit long-range electrostatics. PET-MAD's energies favour large dipoles more than r²SCAN's do, so it probably exaggerates differences between layers. The slab's free faces can set its gap. The melt's height is fixed by an assumed volume for each oxide, which the added thickness mostly repeats.", "note": "This is one small glass. Its step scatters from glass to glass by 0.6 to 1.2 V, depending on the layer, so only the mean of many is a prediction. A state's shares are of its weight inside VASP's PAW spheres, and another division would give other shares.", "zero_of_the_shifts": "The blank only adds HfO₂ to HfO₂, which should shift nothing, yet its vacuum step lies 0.26 ± 0.05 V from that of the stack with no layer, for an unknown cause. So the zero of these shifts is unsure by about that much, and those from the blank were mostly more negative than the measured ones.", "threshold_shift_of_all_cells_V": {"mean": -0.857, "standard_error": 0.074, "cells": 128, "mean_from_the_stack_with_no_layer": -0.592}, "r2SCAN": {"vacuum_step_hafnia_less_silica_eV": -1.405, "slab_gap_eV": 3.987, "highest_filled_state_shares": {"O": 0.96, "Si": 0.0, "Hf": 0.0, "Gd": 0.04, "Ba": 0.0}, "lowest_empty_state_shares": {"O": 0.14, "Si": 0.0, "Hf": 0.86, "Gd": 0.0, "Ba": 0.0}, "threshold_shift_V": 0.439, "largest_force_left_eV_per_angstrom": 0.281, "dopants": {"Ba": {"effective_coordination_number": 6.06, "oxygen_bond_angstrom": 2.788, "share_of_its_oxygens_on_Si": 0.93, "share_of_its_oxygens_on_Hf": 0.07}, "Gd": {"effective_coordination_number": 5.48, "oxygen_bond_angstrom": 2.31, "share_of_its_oxygens_on_Si": 0.62, "share_of_its_oxygens_on_Hf": 0.45}}, "Si_O_Si_bridges": 38, "oxygens_on_one_Si": 20, "O_O_bonds": 0}, "HSE06_on_that_structure": {"slab_gap_eV": 5.197}, "structure_from_the_learned_potentials": {"cell_angstrom": [10.5, 10.5, 29.0], "elements": "O Si Si Si O O O Si O O O O O O O Si O O Si Si O O Si O O Si O O Si O Si O Si O Si O O O Si O O O O O Si Si O O O Si O O O O Si O O Si O O O O O Si O Si O Si Si Si O O O O Hf O O O Hf Hf O Hf O Hf Hf O O Hf O O O O Hf O O O O Hf Hf O O O Hf O O Hf O O O O Hf O Hf Hf O O Hf Hf Hf O O O O O O O O O Hf O O Hf Hf Hf Hf O O O O Hf O O O O O Gd O O O O Ba Ba Gd Gd O O O O Gd O O Gd Gd", "tags": "0001010110010101001110110111000101111000000100001001010101111010110001011212121111122222121211121222222211212221121212112122121111212212112221111111111111111111111", "positions_angstrom": [[7.743, 0.365, 5.348], [9.655, 6.299, 7.967], [7.18, 1.645, 6.223], [8.338, 7.086, 10.76], [1.966, 5.513, 5.55], [2.691, 4.014, 9.425], [10.245, 7.582, 7.182], [2.054, 9.031, 10.062], [3.314, 9.522, 11.001], [6.762, 8.245, 5.154], [7.498, 1.3, 7.801], [9.366, 0.694, 9.823], [8.402, 5.485, 7.316], [4.345, 6.249, 12.021], [0.429, 5.288, 7.889], [8.218, 0.896, 13.664], [3.124, 0.401, 6.575], [3.268, 7.054, 7.313], [2.931, 10.138, 12.467], [0.67, 4.625, 14.017], [6.713, 7.174, 10.64], [9.973, 4.476, 5.597], [5.572, 6.028, 10.936], [6.327, 4.666, 11.361], [5.882, 6.712, 7.141], [5.533, 4.165, 15.62], [8.959, 8.606, 10.947], [7.094, 10.136, 9.934], [1.796, 0.036, 7.445], [5.55, 1.588, 6.024], [4.544, 6.226, 7.899], [1.902, 9.328, 13.402], [3.195, 3.532, 7.991], [9.134, 6.582, 9.448], [1.702, 2.622, 12.12], [2.456, 1.216, 12.351], [4.178, 3.749, 16.365], [1.057, 1.199, 8.339], [6.973, 10.341, 8.35], [4.412, 6.795, 5.014], [4.245, 4.676, 7.517], [9.366, 8.758, 5.162], [4.045, 2.17, 8.1], [0.649, 3.156, 13.244], [7.913, 9.271, 5.743], [8.308, 4.665, 5.919], [7.144, 5.593, 5.116], [2.264, 9.379, 8.49], [2.912, 3.712, 12.138], [2.872, 6.86, 5.735], [5.365, 10.351, 7.992], [4.622, 6.22, 9.54], [7.734, 9.245, 7.392], [1.647, 7.531, 10.359], [6.051, 6.814, 5.529], [0.788, 2.323, 10.774], [7.751, 3.126, 5.893], [8.517, 10.152, 10.734], [0.948, 10.143, 10.558], [4.264, 10.321, 13.352], [1.205, 9.174, 18.484], [1.903, 3.441, 6.979], [6.957, 3.902, 16.334], [0.908, 4.65, 6.456], [1.725, 4.609, 15.281], [6.52, 10.116, 15.844], [0.64, 10.018, 6.474], [0.274, 8.526, 5.982], [4.538, 0.976, 7.142], [0.46, 1.029, 9.855], [1.712, 7.989, 5.344], [8.384, 0.2, 12.209], [9.092, 7.828, 19.467], [2.225, 5.818, 22.164], [7.5, 0.763, 18.796], [10.198, 2.322, 21.958], [9.946, 0.44, 18.219], [2.226, 9.318, 22.167], [4.751, 2.354, 19.856], [4.853, 5.843, 19.794], [9.563, 0.607, 14.511], [10.184, 5.937, 19.773], [1.07, 5.97, 18.34], [3.691, 9.317, 23.565], [6.356, 0.574, 22.463], [7.471, 2.325, 22.165], [4.943, 5.823, 21.98], [6.356, 7.572, 22.463], [9.652, 5.06, 14.303], [4.986, 0.571, 23.937], [6.115, 2.278, 18.423], [7.802, 4.074, 23.981], [10.141, 9.446, 19.886], [8.81, 0.49, 20.324], [1.241, 2.457, 18.311], [7.468, 9.324, 22.168], [3.703, 4.018, 19.489], [3.691, 2.316, 23.565], [8.948, 2.322, 23.545], [10.24, 7.572, 23.912], [7.8, 0.575, 23.98], [10.197, 5.821, 21.958], [3.69, 5.817, 23.562], [4.943, 9.322, 21.982], [3.632, 7.49, 20.253], [1.912, 0.578, 18.303], [2.543, 7.566, 23.981], [6.018, 0.567, 20.35], [2.543, 4.067, 23.98], [4.987, 7.568, 23.938], [1.111, 0.567, 22.446], [5.042, 0.121, 16.122], [2.318, 7.537, 18.803], [1.111, 4.067, 22.443], [3.66, 0.79, 19.209], [2.543, 0.567, 23.986], [7.218, 4.127, 18.315], [8.948, 5.821, 23.545], [10.242, 2.218, 19.799], [0.403, 4.08, 20.31], [10.242, 4.069, 23.914], [3.979, 8.718, 18.014], [10.239, 0.572, 23.913], [4.987, 4.071, 23.939], [0.912, 7.567, 20.388], [4.944, 2.324, 21.982], [7.014, 0.01, 14.333], [6.15, 6.059, 18.098], [5.108, 9.169, 19.781], [6.21, 4.211, 20.224], [2.226, 2.316, 22.167], [4.856, 7.252, 16.681], [1.111, 7.568, 22.443], [8.947, 9.322, 23.545], [9.937, 10.333, 16.292], [7.47, 5.822, 22.166], [3.453, 7.535, 15.336], [6.108, 7.5, 20.367], [7.801, 7.572, 23.98], [6.356, 4.073, 22.464], [10.196, 9.322, 21.958], [3.622, 6.142, 17.956], [1.024, 0.6, 20.302], [1.533, 0.188, 16.323], [7.774, 0.274, 16.745], [7.974, 7.551, 17.68], [7.807, 2.408, 13.336], [8.742, 5.442, 18.457], [1.445, 5.746, 13.023], [6.478, 8.451, 16.12], [10.323, 7.832, 13.425], [5.195, 2.077, 12.171], [2.491, 5.59, 10.801], [3.267, 9.75, 15.22], [5.485, 3.83, 14.024], [8.578, 2.711, 18.838], [8.697, 6.236, 12.062], [5.433, 5.818, 15.383], [2.376, 4.271, 17.487], [9.512, 8.465, 16.259], [6.766, 9.34, 18.652], [7.748, 4.542, 13.229], [3.549, 5.49, 13.996]]}, "structure_after_r2SCAN": {"cell_angstrom": [10.5, 10.5, 29.0], "elements": "O Si Si Si O O O Si O O O O O O O Si O O Si Si O O Si O O Si O O Si O Si O Si O Si O O O Si O O O O O Si Si O O O Si O O O O Si O O Si O O O O O Si O Si O Si Si Si O O O O Hf O O O Hf Hf O Hf O Hf Hf O O Hf O O O O Hf O O O O Hf Hf O O O Hf O O Hf O O O O Hf O Hf Hf O O Hf Hf Hf O O O O O O O O O Hf O O Hf Hf Hf Hf O O O O Hf O O O O O Gd O O O O Ba Ba Gd Gd O O O O Gd O O Gd Gd", "tags": "0001010110010101001110110111000101111000000100001001010101111010110001011212121111122222121211121222222211212221121212112122121111212212112221111111111111111111111", "positions_angstrom": [[7.743, 0.365, 5.348], [9.655, 6.299, 7.967], [7.18, 1.645, 6.223], [8.457, 7.25, 10.68], [1.966, 5.513, 5.55], [2.692, 4.069, 9.403], [10.245, 7.582, 7.182], [2.126, 9.149, 10.093], [3.468, 9.66, 10.898], [6.762, 8.245, 5.154], [7.498, 1.3, 7.801], [9.457, 0.957, 9.879], [8.402, 5.485, 7.316], [4.586, 6.429, 11.993], [0.429, 5.288, 7.889], [8.637, 1.092, 13.474], [3.124, 0.401, 6.575], [3.268, 7.054, 7.313], [3.288, 10.283, 12.4], [1.038, 4.805, 14.024], [6.836, 7.354, 10.522], [9.973, 4.476, 5.597], [5.755, 6.172, 10.872], [6.552, 4.83, 11.251], [5.882, 6.712, 7.141], [6.084, 4.434, 15.499], [9.141, 8.736, 10.568], [7.19, 10.297, 9.945], [1.796, 0.036, 7.445], [5.55, 1.588, 6.024], [4.544, 6.226, 7.899], [2.33, 9.475, 13.416], [3.195, 3.532, 7.991], [9.208, 6.49, 9.476], [2.015, 2.745, 12.104], [2.773, 1.34, 12.328], [4.686, 4.162, 16.239], [1.057, 1.199, 8.339], [6.973, 10.341, 8.35], [4.412, 6.795, 5.014], [4.245, 4.676, 7.517], [9.366, 8.758, 5.162], [4.045, 2.17, 8.1], [1.048, 3.318, 13.287], [7.913, 9.271, 5.743], [8.308, 4.665, 5.919], [7.144, 5.593, 5.116], [2.264, 9.379, 8.49], [3.235, 3.822, 12.047], [2.872, 6.86, 5.735], [5.365, 10.351, 7.992], [4.711, 6.272, 9.526], [7.734, 9.245, 7.392], [1.695, 7.687, 10.541], [6.051, 6.814, 5.529], [1.011, 2.432, 10.82], [7.751, 3.126, 5.893], [8.668, 10.276, 10.657], [1.042, 10.278, 10.606], [4.694, 10.461, 13.172], [1.913, 9.501, 18.378], [1.903, 3.441, 6.979], [7.505, 4.153, 16.21], [0.908, 4.65, 6.456], [2.106, 4.829, 15.279], [6.999, 10.481, 15.779], [0.64, 10.018, 6.474], [0.274, 8.526, 5.982], [4.538, 0.976, 7.142], [0.57, 1.174, 9.899], [1.712, 7.989, 5.344], [8.735, 0.052, 12.225], [9.798, 8.143, 19.308], [2.939, 6.126, 21.994], [8.206, 1.078, 18.647], [10.912, 2.631, 21.787], [10.476, 0.636, 18.062], [2.94, 9.627, 21.997], [5.448, 2.638, 19.71], [5.522, 6.128, 19.668], [9.986, 0.9, 14.342], [10.841, 6.273, 19.627], [1.689, 6.37, 18.181], [4.406, 9.625, 23.394], [7.07, 0.882, 22.292], [8.185, 2.634, 21.995], [5.658, 6.132, 21.81], [7.07, 7.88, 22.293], [10.01, 5.228, 14.259], [5.701, 0.879, 23.767], [6.801, 2.575, 18.282], [8.516, 4.382, 23.811], [10.812, 9.77, 19.732], [9.507, 0.834, 20.21], [1.829, 2.704, 18.171], [8.183, 9.632, 21.997], [4.395, 4.303, 19.415], [4.406, 2.625, 23.394], [9.662, 2.63, 23.375], [10.955, 7.881, 23.742], [8.514, 0.883, 23.81], [10.911, 6.13, 21.787], [4.404, 6.126, 23.392], [5.657, 9.631, 21.811], [4.328, 7.798, 20.144], [2.584, 0.883, 18.168], [3.258, 7.875, 23.811], [6.713, 0.874, 20.197], [3.258, 4.376, 23.81], [5.701, 7.877, 23.768], [1.826, 0.876, 22.275], [5.525, 0.502, 16.075], [3.008, 7.86, 18.701], [1.826, 4.375, 22.272], [4.33, 1.119, 19.051], [3.257, 0.875, 23.815], [7.883, 4.414, 18.168], [9.662, 6.129, 23.375], [10.89, 2.532, 19.664], [1.098, 4.402, 20.116], [10.956, 4.377, 23.743], [4.688, 8.977, 17.891], [10.953, 0.88, 23.743], [5.701, 4.379, 23.768], [1.603, 7.876, 20.245], [5.658, 2.632, 21.811], [7.381, 0.423, 14.26], [6.778, 6.324, 17.931], [5.821, 9.457, 19.632], [6.916, 4.514, 20.067], [2.94, 2.624, 21.996], [5.492, 7.441, 16.572], [1.825, 7.877, 22.272], [9.661, 9.63, 23.375], [10.515, 10.664, 16.096], [8.184, 6.131, 21.996], [3.982, 7.686, 15.329], [6.814, 7.786, 20.197], [8.516, 7.88, 23.809], [7.07, 4.381, 22.293], [10.911, 9.63, 21.787], [4.262, 6.418, 17.915], [1.692, 0.917, 20.128], [2.092, 0.502, 16.206], [8.332, 0.577, 16.606], [8.621, 7.876, 17.526], [8.28, 2.551, 12.918], [9.37, 5.752, 18.368], [1.792, 5.906, 13.01], [6.956, 8.803, 16.004], [10.689, 8.09, 13.158], [5.54, 2.298, 12.026], [2.676, 5.707, 10.794], [3.808, 9.938, 15.15], [5.979, 3.977, 13.946], [9.263, 3.01, 18.649], [8.818, 6.572, 12.08], [6.086, 6.086, 15.191], [2.887, 4.573, 17.446], [10.113, 8.803, 16.062], [7.476, 9.646, 18.537], [8.107, 4.712, 13.143], [3.938, 5.72, 14.018]]}, "run_times": ["melt and quench of 2 cells with the learned potential PET-MAD, 64 runs (163 atoms): 2,073 to 5,103 s each on 4 vCPUs (AMD EPYC, Intel Xeon).", "r²SCAN relaxation in VASP, 128 runs (163 atoms): 1,079 to 4,768 s each on 16 vCPUs (AMD EPYC, Intel Xeon).", "HSE06 single point in VASP, 4 runs (163 atoms): 1,829 to 2,457 s each on 16 vCPUs (AMD EPYC, Intel Xeon)."]}